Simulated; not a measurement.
{"formula": "MoMn2", "space_group": "P6_3/mmc", "property": "altermagnetism and spin splitting", "method": {"name": "r²SCAN", "program": "dft", "known_error": "Its classing of a given order agreed with a second analysis for all 137 antiferromagnets in our tests, so it is as sure as the calculated order and structure."}, "notes": ["The remaining notes are on the crystal's structure and ground state.", "r²SCAN can give a metal moments that are too large, or that the real one lacks, and can choose the wrong order."], "caution": "The crystal's structure or ground state is in some doubt; see the notes after the results.", "values": {"is_altermagnet": false, "largest_spin_moment_within_a_sphere_μB": 2.87, "best_other_order_less_best_altermagnet_meV_per_magnetic_atom": -188}, "structure": {"cell": {"a": 4.901, "c": 7.805}, "sites": [["Mo", "4f", "1/3", "2/3", 0.0742], ["Mn", "2a", 0, 0, 0], ["Mn", "6h", 0.8269, 0.6538, 0.25]], "relaxed_in": "r²SCAN", "starting_structure": "a calculated one from the Open Quantum Materials Database"}, "ground_state": {"method": "r²SCAN", "program": "dft", "energy_above_hull_meV_per_atom": 99, "magnetic_order": "antiferromagnetic"}, "notes_on_the_results": {"notes": ["In the calculated order, spins are opposed in 2/3 of the Mn2–Mn2 pairs at 2.36 Å and in all of the Mn1–Mn2 pairs at 2.44 Å. An element's sites are numbered as they come in the structure. The real crystal's pattern can be another.", "It isn't an altermagnet, since a translation takes one spin's atoms to the other's, which makes the two spins' bands the same at every k-point. Of the orders that were searched, the best altermagnet lies 188 meV per Mn higher. That compares the best order of each sort on the structure and k-points of the search's rougher runs, and so leaves out what each gains by relaxing.", "The remaining notes are on the crystal's structure and ground state.", "A non-collinear magnetic order, of which none was calculated, is likely to be lower.", "In its magnetic order, a distortion strains the crystal by up to 0.5% and shifts atoms by up to 0.05 Å, which is averaged out in the structure that is given."]}}